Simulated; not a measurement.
{"material": "amorphous Ni₆₇W₁₇Zr₁₆", "family": "amorphous metals", "design": {"base": "Ni", "second": "Zr", "second_percent": 16, "third": "W", "third_percent": 17, "fourth": null, "fourth_percent": 0}, "nominal_atomic_percent": {"Ni": 67.0, "W": 17.0, "Zr": 16.0}, "method": "One cell of this glass, which learned potentials quenched from the melt and DFT then relaxed. One cell's values scatter about the glass's. So fast a quench leaves more disorder than a real glass has, and the composition may really crystallise or unmix. VASP then calculated the cells in r²SCAN at one k-point, without spin. A cell counts as relaxed if no force is over 0.15 eV/Å. A learned potential proposes how the ions follow a strain, and directions in which it slides are pinned. That can leave one cell's modulus a fifth too high. The moduli are Voigt's averages, an upper bound. Neighbours are counted within the mean of their solid-angle shells, and their means are over the atoms. The mean bond length is over all those pairs. The check against measurements used each kind of bond's median instead, and not this mean. The formation energy is from the elements' crystals and molecules, whose runs had their own cutoff and k-meshes, with no correction.", "check_against_measurements": {"summary": "Against measurements on amorphous metals, this method's mean error, and its root-mean-square error in a change, were: density 3% high and 9% (31 cases); Young's modulus 9% low and 17% (58 cases, and 2 with no value). Over amorphous materials of all sorts, they were 1% high and 2% for 50 bond lengths, and 1% high and 13% for 53 coordination numbers. No formation energy or thermal conductivity was compared. Magnetisations were compared almost only for alloys rich in Fe, Co and Ni. The spins start parallel, so a dilute alloy can keep a moment here and really be no ferromagnet, as Co₄₅Y₅₅ did, with 0.12 T.", "properties": {"density": {"bar": "missed, with an error in a change of 9%, against a bar of 5.5% and 80% for predicting no change", "least_change_taken_as_resolved": "10%"}, "Young's modulus": {"bar": "missed, with an error in a change of 17% (20% among films), against a bar of 11% and 81% for predicting no change", "least_change_taken_as_resolved": "22%"}}}, "atoms_in_the_cell": {"Ni": 67, "W": 17, "Zr": 16}, "density_g_per_cm3": 10.677, "youngs_modulus_gpa": null, "mean_coordination": 12.0, "mean_bond_length_angstrom": 2.676, "formation_energy_ev_per_atom": -0.088, "bulk_modulus_gpa": null, "shear_modulus_gpa": null, "failures": [], "structure_from_the_learned_potential": {"cubic_cell_side_angstrom": 10.972, "positions_angstrom": {"Ni": [[9.216, 3.634, 6.528], [10.07, 4.078, 0.389], [3.453, 3.939, 8.864], [10.541, 6.319, 10.343], [8.301, 6.887, 3.947], [9.04, 1.846, 8.301], [4.335, 5.174, 5.102], [10.887, 0.458, 4.921], [8.324, 3.67, 2.017], [0.251, 10.051, 6.81], [4.723, 8.808, 2.903], [2.771, 0.688, 6.597], [6.572, 0.53, 4.644], [0.951, 9.956, 0.124], [1.667, 0.078, 8.712], [5.149, 5.247, 0.858], [2.142, 6.069, 4.061], [7.465, 4.724, 10.923], [5.578, 3.04, 9.802], [7.86, 8.783, 0.524], [5.313, 0.389, 6.729], [4.483, 4.034, 2.836], [6.718, 1.226, 8.746], [3.466, 5.81, 10.252], [5.733, 9.263, 5.635], [3.19, 9.679, 10.169], [4.267, 6.437, 2.922], [7.997, 10.128, 9.341], [7.745, 8.105, 5.976], [7.757, 1.268, 2.193], [6.016, 7.084, 4.438], [4.689, 0.952, 10.932], [10.083, 8.625, 10.412], [0.575, 6.7, 1.44], [6.593, 2.848, 3.681], [2.385, 3.707, 3.838], [0.668, 6.503, 8.179], [0.904, 4.212, 7.862], [9.42, 10.874, 3.076], [10.019, 2.035, 1.718], [2.104, 1.434, 4.522], [1.144, 8.822, 8.608], [6.407, 7.385, 2.018], [5.133, 3.539, 7.265], [8.304, 6.981, 9.834], [7.372, 3.56, 8.314], [1.752, 9.872, 4.986], [6.97, 0.242, 0.202], [3.277, 10.284, 1.537], [2.698, 3.254, 6.583], [4.426, 7.815, 9.27], [5.401, 7.048, 6.769], [9.169, 4.684, 4.041], [10.279, 10.69, 8.976], [7.793, 6.28, 7.566], [9.64, 6.368, 5.95], [0.268, 2.595, 3.678], [1.81, 2.394, 8.85], [6.204, 7.119, 10.744], [0.25, 4.658, 2.571], [3.858, 7.591, 0.821], [7.082, 2.197, 6.401], [1.284, 2.895, 1.335], [10.775, 6.726, 3.768], [5.424, 10.299, 9.146], [10.307, 8.842, 1.947], [3.564, 3.335, 0.246]], "W": [[8.234, 2.363, 10.664], [1.336, 4.534, 10.301], [2.558, 5.198, 1.631], [1.192, 7.696, 6.002], [6.638, 5.174, 2.85], [5.992, 2.83, 1.192], [1.748, 7.494, 10.422], [5.442, 9.354, 0.427], [5.466, 0.375, 2.432], [6.675, 8.356, 8.376], [3.682, 7.73, 5.042], [2.331, 1.039, 10.882], [9.388, 10.782, 0.569], [3.405, 1.85, 2.337], [4.062, 1.472, 8.521], [10.82, 1.783, 10.322], [3.954, 10.578, 4.455]], "Zr": [[7.368, 9.379, 3.213], [8.896, 2.097, 4.454], [7.0, 4.853, 5.721], [9.681, 8.165, 7.919], [3.494, 9.373, 7.442], [1.959, 8.334, 2.712], [8.076, 10.726, 6.777], [4.555, 2.401, 5.088], [0.24, 1.734, 6.993], [8.973, 6.439, 1.498], [10.015, 8.934, 4.683], [9.532, 4.709, 8.81], [5.784, 5.459, 8.968], [0.871, 0.285, 2.486], [0.485, 4.649, 5.4], [3.029, 5.92, 7.38]]}}, "structure_relaxed_by_dft": {"cubic_cell_side_angstrom": 10.982, "positions_angstrom": {"Ni": [[9.23, 3.647, 6.546], [10.084, 4.119, 0.409], [3.452, 3.918, 8.903], [10.65, 6.278, 10.216], [8.333, 6.924, 3.912], [9.025, 1.815, 8.29], [4.369, 5.163, 5.07], [10.848, 0.482, 4.98], [8.378, 3.735, 2.09], [0.21, 10.036, 6.875], [4.721, 8.798, 2.905], [2.773, 0.762, 6.665], [6.614, 0.531, 4.614], [0.977, 9.965, 0.182], [1.66, 10.958, 8.732], [5.171, 5.283, 0.871], [2.162, 6.037, 4.067], [7.467, 4.692, 10.967], [5.609, 3.07, 9.863], [7.859, 8.815, 0.446], [5.341, 0.311, 6.68], [4.424, 4.019, 2.783], [6.746, 1.184, 8.818], [3.495, 5.79, 10.243], [5.715, 9.29, 5.424], [3.17, 9.649, 10.185], [4.264, 6.429, 2.92], [8.037, 10.168, 9.373], [7.725, 8.147, 6.002], [7.788, 1.331, 2.209], [6.044, 7.064, 4.437], [4.682, 0.948, 10.896], [10.158, 8.569, 10.56], [0.469, 6.81, 1.362], [6.545, 2.874, 3.691], [2.346, 3.693, 3.806], [0.597, 6.393, 7.969], [0.856, 4.103, 7.943], [9.421, 10.944, 3.148], [10.043, 2.064, 1.729], [2.055, 1.461, 4.55], [1.276, 8.682, 8.504], [6.428, 7.372, 2.004], [5.064, 3.769, 7.181], [8.318, 6.947, 9.845], [7.326, 3.525, 8.309], [1.7, 9.921, 5.041], [6.983, 0.226, 0.271], [3.254, 10.292, 1.514], [2.68, 3.337, 6.53], [4.415, 7.79, 9.217], [5.41, 7.09, 6.787], [9.19, 4.723, 4.097], [10.311, 10.678, 9.092], [7.801, 6.31, 7.575], [9.668, 6.404, 5.971], [0.193, 2.633, 3.703], [1.94, 2.267, 8.73], [6.2, 7.149, 10.743], [0.251, 4.727, 2.56], [3.881, 7.571, 0.817], [6.988, 2.197, 6.435], [1.32, 2.887, 1.417], [10.801, 6.756, 3.775], [5.378, 10.287, 9.129], [10.278, 8.887, 2.056], [3.593, 3.35, 0.346]], "W": [[8.283, 2.333, 10.705], [1.353, 4.426, 10.317], [2.497, 5.296, 1.575], [1.231, 7.698, 5.909], [6.586, 5.162, 2.864], [6.023, 2.799, 1.217], [1.805, 7.455, 10.433], [5.409, 9.37, 0.44], [5.469, 0.352, 2.443], [6.726, 8.384, 8.423], [3.691, 7.719, 5.034], [2.308, 1.072, 10.859], [9.389, 10.794, 0.632], [3.431, 1.798, 2.342], [4.256, 1.58, 8.439], [10.862, 1.81, 10.349], [3.842, 10.602, 4.354]], "Zr": [[7.415, 9.384, 3.083], [8.834, 2.152, 4.531], [7.032, 4.872, 5.735], [9.734, 8.168, 8.006], [3.539, 9.424, 7.4], [1.95, 8.324, 2.718], [8.128, 10.732, 6.787], [4.552, 2.356, 5.127], [0.212, 1.707, 7.036], [8.941, 6.485, 1.437], [10.001, 8.96, 4.74], [9.482, 4.647, 8.847], [5.822, 5.477, 8.986], [0.878, 0.267, 2.507], [0.48, 4.65, 5.442], [3.037, 5.974, 7.426]]}}, "notes_on_the_results": {"why_null": "Values of youngs_modulus_gpa, bulk_modulus_gpa and shear_modulus_gpa that aren't known to be sound are left out."}, "run_times": ["melt and quench on the learned potential PET-MAD-S 1.6, 6 runs (100 atoms): 4,211 to 6,060 s each on 4 vCPUs (AMD EPYC, Intel Xeon).", "r²SCAN relaxation in VASP, 6 runs (100 atoms): 539 to 3,169 s each on 16 vCPUs (AMD EPYC, Intel Xeon).", "r²SCAN elastic constants in VASP, 6 runs (100 atoms): 1,121 to 2,236 s each on 16 vCPUs (AMD EPYC, Intel Xeon)."]}